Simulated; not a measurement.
{"formula": "C16H12HgN6O4", "space_group": "P-1", "property": "Bader charges", "method": {"name": "r²SCAN+rVV10, with Bader's analysis of the density", "program": "our DFT code", "known_error": "In our tests on over 100 crystals, our DFT code's and VASP's mean charges of an element differed by 0.01 e in the median, and by about 0.3 e at most, in perchlorates, where our DFT code's match a calculation with all the electrons."}, "notes": ["Sites are numbered by element in the order of the structure's list, and are given only where an element's atoms differ by 0.05 e or more.", "A Bader charge is not an oxidation state: in a salt it's usually smaller, and in an alloy it also counts how the atoms share the space.", "Our own script averages the atoms' charges, and gives any maximum of the density on a bond between two like atoms of a non-metal or metalloid to those atoms.", "The values leave out spin–orbit coupling.", "The remaining notes are on the crystal's structure and ground state.", "In a crystal of molecules, the gap in r²SCAN+rVV10 was typically 35 to 45% narrower than by G₀W₀ in our tests."], "caution": "The crystal's structure or ground state is in some doubt; see the notes after the results.", "values": {"mean_charges_e": {"Hg": 0.94, "C": 0.26, "O": -0.59, "N": -0.67, "H": 0.1}, "charges_of_unlike_sites_e": {"C1": 0.6, "C2": -0.02, "C3": 0.59, "C4": -0.03, "C5": -0.02, "C6": 0.63, "C7": -0.01, "C8": 0.62, "C9": -0.02, "C10": -0.03, "C11": 0.47, "C12": 0.51, "C13": 0.47, "C14": -0.02, "C15": -0.02, "C16": 0.51, "N1": 0.54, "N2": 0.54, "N3": -1.28, "N4": -1.29, "N5": -1.26, "N6": -1.26, "H1": 0.12, "H2": 0.09, "H3": 0.13, "H4": 0.1, "H5": 0.09, "H6": 0.11, "H7": 0.09, "H8": 0.11, "H9": 0.1, "H10": 0.07, "H11": 0.09, "H12": 0.09}, "mean_basin_volumes_Å3": {"Hg": 21.1, "C": 9.9, "O": 16.0, "N": 14.1, "H": 6.2}}, "structure": {"cell": {"a": 7.769, "b": 9.165, "c": 12.105, "alpha": 81.32, "beta": 82.34, "gamma": 72.79}, "sites": [["Hg", "2i", 0.1211, 0.3393, 0.2595], ["C", "2i", 0.2251, 0.1489, 0.4993], ["C", "2i", 0.2223, 1.0039, 0.9853], ["C", "2i", 0.2618, 0.4598, 0.0098], ["C", "2i", 0.2552, 0.6426, 0.5303], ["C", "2i", 0.2674, 0.8743, 0.061], ["C", "2i", 0.3169, 0.0868, 0.5965], ["C", "2i", 0.3333, 0.0199, 0.8848], ["C", "2i", 0.3711, 0.4723, 0.9082], ["C", "2i", 0.3142, 0.747, 0.4525], ["C", "2i", 0.3509, 0.5736, 0.6247], ["C", "2i", 0.4338, 0.2827, 0.4361], ["C", "2i", 0.4278, 0.7569, 0.0391], ["C", "2i", 0.4621, 0.2274, 0.0642], ["C", "2i", 0.4875, 0.9057, 0.8593], ["C", "2i", 0.5031, 0.6108, 0.6423], ["C", "2i", 0.4725, 0.7847, 0.4666], ["O", "2i", 0.044, 0.3891, 0.8183], ["O", "2i", 0.0635, 0.7664, 0.8339], ["O", "2i", 0.0245, 0.574, 0.3486], ["O", "2i", 0.0334, 0.0943, 0.3129], ["N", "2i", 0.044, 0.3329, 0.731], ["N", "2i", 0.0552, 0.8874, 0.7689], ["N", "2i", 0.2828, 0.2438, 0.4211], ["N", "2i", 0.3075, 0.3408, 0.0864], ["N", "2i", 0.4657, 0.1168, 0.613], ["N", "2i", 0.5237, 0.3683, 0.8839], ["H", "2i", 0.1056, 0.1178, 0.4867], ["H", "2i", 0.101, 0.0959, 1.0026], ["H", "2i", 0.1391, 0.5501, 0.0279], ["H", "2i", 0.1374, 0.6092, 0.5173], ["H", "2i", 0.1845, 0.8598, 0.1391], ["H", "2i", 0.2634, 0.0109, 0.6604], ["H", "2i", 0.2957, 0.124, 0.8271], ["H", "2i", 0.329, 0.5737, 0.8485], ["H", "2i", 0.2447, 0.7998, 0.3783], ["H", "2i", 0.3054, 0.4879, 0.6833], ["H", "2i", 0.4208, 0.4458, 0.2865], ["H", "2i", 0.4274, 0.0804, 0.2181]], "relaxed_in": "r²SCAN+rVV10", "starting_structure": "a measured one from the Crystallography Open Database"}, "ground_state": {"method": "r²SCAN+rVV10", "program": "our DFT code", "energy_above_hull_meV_per_atom": 403, "magnetic_order": "none"}, "notes_on_the_results": {"notes": ["The remaining notes are on the crystal's structure and ground state.", "Its volume ends 10% smaller and its cell's a ends 8% shorter than in the measured structure from which it began. The calculation leaves out thermal and zero-point expansion."]}, "run_times": {"this_property": ["Our DFT code, r²SCAN+rVV10 single point with Bader charges (78 atoms, 60 k-points): 2.3 min on 16 vCPUs (Intel Xeon)."]}}